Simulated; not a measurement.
{"formula": "RuGa6", "space_group": "Cmcm", "property": "plasma frequency and Fermi velocity", "method": {"name": "r²SCAN", "program": "The DFT code and BoltzTraP2 26.3.1", "known_error": "In our tests on 28 metals, its plasma frequencies missed the measured ones by 13% in the median and were mostly too high, most of all in the magnets Fe and FeSn, at 1.7 and 2.6 times the measured."}, "notes": ["BoltzTraP2 interpolated the bands from 2867 irreducible k-points. The sums over the Fermi surface are at 300 K, without spin–orbit coupling. The plasma frequency is Drude's, unscreened. All electrons are taken to have one mean free path λ, which isn't calculated. Correlations that make electrons heavier are left out."], "values": {"plasma_frequency_eV": 3.21, "rms_fermi_velocity_1e5_m_per_s": 5.49, "resistivity_times_mean_free_path_1e-16_ohm_m2": 28.1, "lowest_plasma_frequency_eV": 2.44, "highest_plasma_frequency_eV": 3.98, "resistivity_times_mean_free_path_along_best_axis_1e-16_ohm_m2": 19.7, "resistivity_times_mean_free_path_along_worst_axis_1e-16_ohm_m2": 43.4}, "structure": {"cell": {"a": 7.308, "b": 6.609, "c": 9.33}, "sites": [["Ru", "4c", 0, 0.035, 0.25], ["Ga", "8e", 0.183, 0, 0], ["Ga", "8f", 0, 0.3651, 0.1044], ["Ga", "8g", 0.1797, 0.7033, 0.25]], "relaxed_in": "r²SCAN", "starting_structure": "a calculated one from the Alexandria database"}, "ground_state": {"method": "r²SCAN", "program": "dft", "energy_above_hull_meV_per_atom": 119, "magnetic_order": "none"}, "notes_on_the_results": {"notes": ["The plasma frequency is 3.98 eV along b, 3.03 along c and 2.44 along a, with a root mean square of 3.21. On their own k-mesh, these sums have 0.21 states per eV and atom at the Fermi level.", "The resistivity times λ is 19.7 × 10⁻¹⁶ Ω m² along b, 30.3 along c and 43.4 along a, with a harmonic mean of 28.1."]}, "run_times": {"this_property": ["r²SCAN single point with band energies, 10 runs (14 atoms, 192 k-points): from 7 s (bands at 80 k-points) to 87 s (bands at 1,098 k-points) on 16 vCPUs, summing to 6.3 min.", "BoltzTraP2, band interpolation and Boltzmann transport, 5 runs (14 atoms): from 4 s (4 bands, 80 irreducible k-points) to 65 s (5 bands, 2,867 irreducible k-points) on 4 vCPUs (AMD EPYC), summing to 90 s.", "Together these used 1.8 vCPU-hours."]}}